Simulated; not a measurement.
{"series": "on hydroxylated α-Al₂O₃(0001), with 5.1 terminal OH and 5.1 bridging OH per nm²: MCl₃ binds at O–H and loses Cl as HCl", "what_changes": "the central atom M", "about": "These values are gathered from the members' own records, and the series may have further members that aren't given here. A pair of members is compared in the methods that have both. The methods disagree on it if two put it in opposite orders, each by more than any stated margin, and it's otherwise too close to tell if one is within that margin. Signs are counted likewise. A percentage is null where the mean size is within the margin. Agreement between methods doesn't show that they're right.", "quantities": [{"quantity": "the adsorption energy, in eV", "methods_and_checks": ["Plane-wave PAW DFT on slabs in VASP 6.6.1, with no zero-point terms. A learned potential proposed the structures, r²SCAN+rVV10 converged them, and any other method is a single point on those. This sort of step missed our check against measurements. Against 4 measured apparent activation energies, of silanes with silica's OH and of water with Al–CH₃, with zero-point terms added, r²SCAN+rVV10 was off by 0.27 eV on average (31% of their mean size), and too low in 2. On the same structures the error was 0.26 eV (30%) in HSE06-D3(BJ), 0.28 eV (33%) in rev-vdW-DF2, 0.48 eV (56%) in RPBE. Of 5 differences over 0.3 eV between those cases, r²SCAN+rVV10 had the right sign in 3, and was off by 0.45 eV (55%) on average. One reference was measured in supercritical CO₂, and one is our slope through two measured rates. No barrier of a metal precursor, or on a nitride, was checked. As a rough test of energies, one molecule's ligand exchanges in r²SCAN+rVV10 released this share of a whole cycle's measured heat, which includes the film's condensation: 72% for Al₂O₃. These checks, and any counts of repeated searches, are from calculations in our DFT code, another code. On our DFT code's structures for 81 cases, VASP's barriers and energies differed from that code's by a mean 0.016 eV in r²SCAN+rVV10 (1.4% of their mean size), by 0.009 eV or less in HSE06-D3(BJ) and RPBE (under 1%), and by 0.031 eV in rev-vdW-DF2 (3%). In the 38 quickest of 64 cases that were repeated whole, r²SCAN+rVV10's values differed by a median 0.013 eV (1%). But three of those searches ended with another path or site, and had values up to fourfold, or 1.5 eV, apart. RPBE has no dispersion term, so can put a state that dispersion binds, as it does a large adsorbed molecule, far too high. The methods' agreement is therefore also counted without it."], "members": [{"member": "Al (monomer)", "note": "Its own record lists a doubt. In its adsorbed state a bond of the surface's own has already changed.", "r²SCAN+rVV10": -2.71, "HSE06-D3(BJ)": -2.74, "rev-vdW-DF2": -2.55, "RPBE": -0.43}, {"member": "B", "note": "Its own record lists a doubt.", "r²SCAN+rVV10": -1.35, "HSE06-D3(BJ)": -1.43, "rev-vdW-DF2": -1.2, "RPBE": -0.1}], "agreement": {"margin": 0.03, "all methods but RPBE": {"on_each_member's_sign": {"agree": 2, "disagree": 0}, "on_each_pair's_order": {"agree": 1, "disagree": 0}}, "all methods": {"on_each_member's_sign": {"agree": 2, "disagree": 0}, "on_each_pair's_order": {"agree": 1, "disagree": 0}}, "HSE06-D3(BJ) against r²SCAN+rVV10": {"on_each_member's_sign": {"agree": 2, "disagree": 0}, "on_each_pair's_order": {"agree": 1, "disagree": 0}, "mean_difference": -0.055, "mean_absolute_difference_as_percent_of_the_mean_size": 2.7, "mean_absolute_difference_in_changes_between_members_as_percent_of_their_mean_size": 3.7}, "rev-vdW-DF2 against r²SCAN+rVV10": {"on_each_member's_sign": {"agree": 2, "disagree": 0}, "on_each_pair's_order": {"agree": 1, "disagree": 0}, "mean_difference": 0.155, "mean_absolute_difference_as_percent_of_the_mean_size": 7.6, "mean_absolute_difference_in_changes_between_members_as_percent_of_their_mean_size": 0.7}, "RPBE against r²SCAN+rVV10": {"on_each_member's_sign": {"agree": 2, "disagree": 0}, "on_each_pair's_order": {"agree": 1, "disagree": 0}, "mean_difference": 1.76, "mean_absolute_difference_as_percent_of_the_mean_size": 86.9, "mean_absolute_difference_in_changes_between_members_as_percent_of_their_mean_size": 75.7}}}, {"quantity": "the reaction energy, in eV", "methods_and_checks": ["Plane-wave PAW DFT on slabs in VASP 6.6.1, with no zero-point terms. A learned potential proposed the structures, r²SCAN+rVV10 converged them, and any other method is a single point on those. This sort of step missed our check against measurements. Against 4 measured apparent activation energies, of silanes with silica's OH and of water with Al–CH₃, with zero-point terms added, r²SCAN+rVV10 was off by 0.27 eV on average (31% of their mean size), and too low in 2. On the same structures the error was 0.26 eV (30%) in HSE06-D3(BJ), 0.28 eV (33%) in rev-vdW-DF2, 0.48 eV (56%) in RPBE. Of 5 differences over 0.3 eV between those cases, r²SCAN+rVV10 had the right sign in 3, and was off by 0.45 eV (55%) on average. One reference was measured in supercritical CO₂, and one is our slope through two measured rates. No barrier of a metal precursor, or on a nitride, was checked. As a rough test of energies, one molecule's ligand exchanges in r²SCAN+rVV10 released this share of a whole cycle's measured heat, which includes the film's condensation: 72% for Al₂O₃. These checks, and any counts of repeated searches, are from calculations in our DFT code, another code. On our DFT code's structures for 81 cases, VASP's barriers and energies differed from that code's by a mean 0.016 eV in r²SCAN+rVV10 (1.4% of their mean size), by 0.009 eV or less in HSE06-D3(BJ) and RPBE (under 1%), and by 0.031 eV in rev-vdW-DF2 (3%). In the 38 quickest of 64 cases that were repeated whole, r²SCAN+rVV10's values differed by a median 0.013 eV (1%). But three of those searches ended with another path or site, and had values up to fourfold, or 1.5 eV, apart. RPBE has no dispersion term, so can put a state that dispersion binds, as it does a large adsorbed molecule, far too high. The methods' agreement is therefore also counted without it."], "members": [{"member": "Al (monomer)", "note": "Its own record lists a doubt. In RPBE another of its products lies lower.", "r²SCAN+rVV10": -2.12, "HSE06-D3(BJ)": -2.15, "rev-vdW-DF2": -1.99, "RPBE": -0.44}, {"member": "B", "note": "Its own record lists a doubt.", "r²SCAN+rVV10": -1.03, "HSE06-D3(BJ)": -1.08, "rev-vdW-DF2": -0.95, "RPBE": -0.49}], "agreement": {"margin": 0.03, "all methods but RPBE": {"on_each_member's_sign": {"agree": 2, "disagree": 0}, "on_each_pair's_order": {"agree": 1, "disagree": 0}}, "all methods": {"on_each_member's_sign": {"agree": 2, "disagree": 0}, "on_each_pair's_order": {"agree": 0, "disagree": 1}}, "HSE06-D3(BJ) against r²SCAN+rVV10": {"on_each_member's_sign": {"agree": 2, "disagree": 0}, "on_each_pair's_order": {"agree": 1, "disagree": 0}, "mean_difference": -0.04, "mean_absolute_difference_as_percent_of_the_mean_size": 2.5, "mean_absolute_difference_in_changes_between_members_as_percent_of_their_mean_size": 1.8}, "rev-vdW-DF2 against r²SCAN+rVV10": {"on_each_member's_sign": {"agree": 2, "disagree": 0}, "on_each_pair's_order": {"agree": 1, "disagree": 0}, "mean_difference": 0.105, "mean_absolute_difference_as_percent_of_the_mean_size": 6.7, "mean_absolute_difference_in_changes_between_members_as_percent_of_their_mean_size": 4.6}, "RPBE against r²SCAN+rVV10": {"on_each_member's_sign": {"agree": 2, "disagree": 0}, "on_each_pair's_order": {"agree": 0, "disagree": 1}, "mean_difference": 1.11, "mean_absolute_difference_as_percent_of_the_mean_size": 70.5, "mean_absolute_difference_in_changes_between_members_as_percent_of_their_mean_size": 104.6}}}]}